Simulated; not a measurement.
{"formula": "Co2GeP", "space_group": "P2_1/c", "property": "optical response and colour of a metal", "method": {"name": "r²SCAN", "program": "dft", "known_error": "In our tests on 21 metals, its reflectance near 633 nm missed the measured one by 4 percentage points in the median, but by 19 to 28 in copper, TiN and AuAl₂, and in an earlier test by 38 in VN."}, "notes": ["The spectrum is that of independent particles, without local fields or spin–orbit coupling. The free electrons' damping isn't calculated, but taken as 0.1 eV. The transitions between bands are smeared by 0.1 eV, and their lifetimes, which would smooth peaks and dips, are left out.", "A reflectance is a flat surface's at normal incidence, and the colour is that of its mirror reflection in daylight. They and ε are means over polarisations. The film is free-standing and has that mean ε, and the sunlight is AM1.5G. The sphere is far smaller than the wavelength, and a value for a range is a mean over photon energy.", "The lowest plasmon is taken as the first energy at which ε₁ rises through zero with an ε₂ under 2, or under 5 if that zero is sharp. The strongest peak of energy loss can lie far higher. Over 8 eV ε₁ often grazes zero, so the plasmon can be many eV wide, and another zero could have counted. Its energy hasn't been tested against measurement."], "values": {"unscreened_plasma_energy_of_free_electrons_eV": 1.83, "least_unscreened_plasma_energy_over_polarisations_eV": 1.33, "polarisation_of_plasmon_and_onset": "in the direction in which the crystal conducts best", "lowest_plasmon_eV": 21.35, "interband_onset_eV": null, "reflectance_percent": {"450 nm": 43, "550 nm": 49, "633 nm": 54, "650 nm": 55}, "permittivity_at_633_nm": {"ε1": 4.3, "ε2": 22}, "interband_ε2": {"0.5 eV": 24, "0.75 eV": 17, "1 eV": 16, "1.25 eV": 24, "1.5 eV": 31, "2 eV": 21, "3 eV": 13, "5 eV": 16}, "colour_CIELAB": {"L*": 76, "a*": 2, "b*": 7, "C*": 7}, "sunlight_absorbed_by_an_opaque_piece_percent": 49, "daylight_through_a_10_nm_film_percent": 25, "width_of_hyperbolic_range_eV": 0.0, "absorption_of_a_small_sphere_in_water_um2_per_um3": {"400 to 700 nm": 12, "700 to 1350 nm": 2.6}, "mean_interband_ε2_from_800_to_2500_nm": 22}, "structure": {"cell": {"a": 6.582, "b": 5.726, "c": 5.067, "beta": 90.08}, "sites": [["Co", "4e", 0.0992, 0.2024, 0.497], ["Co", "4e", 0.3415, 0.7036, 0.0005], ["Ge", "4e", 0.3812, 0.0958, 0.1992], ["P", "4e", 0.1253, 0.5647, 0.3097]], "relaxed_in": "r²SCAN", "starting_structure": "a calculated one from the Alexandria database"}, "ground_state": {"method": "r²SCAN", "program": "dft", "energy_above_hull_meV_per_atom": 0, "magnetic_order": "none"}, "notes_on_the_results": {"notes": ["The free electrons' plasma energy is 1.83 eV (2.5 along a, 1.4 along c and 1.3 along b). The plasmon is given for light polarised in the direction in which the crystal conducts best. That polarisation's ε₁ first rises through zero at 0.39 eV, but with an ε₂ of 51 that is too damped to count as a plasmon. The lowest zero that is sharp, or has little loss, is the plasmon at 21.35 eV.", "Up to 8 eV, the mean ε₂ of the transitions between bands has local peaks of 32 at 1.6 eV and 16 at 4.8 eV. For light polarised in the direction in which the crystal conducts best, the ε₂ of the transitions between bands is already over 1 at 0.3 eV, the lowest energy that is looked at, so no onset is given. A clear window, in which it stays under 1 just above the plasmon, is looked for only where the plasmon lies under 5 eV.", "At 633 nm, by axis, ε is −2.4 + 19i along a, −1.2 + 29i along b and 17 + 18i along c. Depending on the polarisation, the reflectance runs from 48 to 60%, a contrast of 13 points by the unrounded values.", "The absorption of a small sphere of it in water has no strong, clear peak between 0.5 and 5 eV, but rises to 31 μm² per μm³ by 5 eV. The sphere's plasmon needs ε₁ near −3.5 and a small ε₂.", "From 1.63 eV to 2.28 eV, ε₁ is negative for one polarisation and positive for another, and that is the widest of several such stretches. But to count as hyperbolic it has to be larger in size than ε₂ in both, and no such range is 0.05 eV wide. Within that stretch it comes nearest at 1.92 eV, where ε is −2.7 + 21i along a and 17 + 18i along c."]}, "run_times": {"this_property": ["r²SCAN single point with independent-particle optics (16 atoms, 324 k-points, 209 bands, k·p interpolation between the k-points): 1.9 min on 16 vCPUs (AMD EPYC)."]}}